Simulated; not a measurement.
{"formula": "Sn2SbSe3", "space_group": "Immm", "property": "orbital make-up of the electronic states", "method": {"name": "r²SCAN+rVV10, with Löwdin's projections of the states", "program": "our DFT code", "known_error": "In our tests on 61 crystals, our DFT code and VASP agreed within 0.05 eV on a centre and 1 point on a share nine times in ten, but another choice of orbitals often changes a share by 10 to 60% of itself, and typically moves a centre by 0.1 eV, or by 0.3 for an early metal's d and 0.7 for a metal's p."}, "notes": ["Our DFT code projects the states on free atoms' orbitals, made orthogonal by Löwdin's method, and our own script averages over energy, so counts and shares are approximate.", "A shell's centre is the mean energy of the middle 80% of its filled states, over all its element's atoms, and its marks are the means around their 10% and 90% points. Its count includes its share of the bonds, so a formally empty shell has one too.", "Energies are from the Fermi level, and states are counted down to −17 eV. A shell may have gaps between its marks, so its centre is a mean and needn't be a level. Weight in a distant band can pull a mark far out, and the centre too.", "Densities of states are of both spins, and are converged to about 5%, except beside narrow peaks and in dips. Those at the Fermi level are averaged over about 0.1 eV, so beside a steep edge they take in its tail.", "The rest of the states lies in shells that aren't named, such as most elements' outer s, or in no orbital, as between the atoms.", "These states are calculated without spin–orbit coupling, which would split Sb 5p, Se 4p and Sn 5p."], "structure": {"cell": {"a": 4.332, "b": 6.058, "c": 12.15}, "sites": [["Sn", "4i", 0, 0, 0.3342], ["Sb", "2a", 0, 0, 0], ["Se", "2d", 0.5, 0, 0.5], ["Se", "4j", 0.5, 0, 0.1617]], "relaxed_in": "r²SCAN+rVV10", "starting_structure": "a calculated one from the Alexandria database"}, "values": {"filled_shells": {"Sn 5s": {"electrons_per_atom": 1.9, "centre_eV": -6.74, "lower_mark_eV": -9.6, "upper_mark_eV": -1.7}, "Sn 5p": {"electrons_per_atom": 1.8, "centre_eV": null, "lower_mark_eV": null, "upper_mark_eV": -1.3}, "Sb 5s": {"electrons_per_atom": 1.9, "centre_eV": -9.24, "lower_mark_eV": -12.1, "upper_mark_eV": -2.8}, "Sb 5p": {"electrons_per_atom": 2.7, "centre_eV": -4.0, "lower_mark_eV": null, "upper_mark_eV": -0.4}, "Se 4p": {"electrons_per_atom": 4.4, "centre_eV": -4.06, "lower_mark_eV": -7.5, "upper_mark_eV": -1.9}}, "states_at_the_fermi_level_per_eV_per_atom": 0.32, "mean_states_per_eV_per_atom_in_ranges_from_the_fermi_level": {"−1.5 to 0 eV": 0.22, "−0.3 to 0 eV": 0.3, "0 to 0.3 eV": 0.41, "0 to 1.5 eV": 0.54}, "shares_at_the_fermi_level_percent": {"Sb 5p": 40, "Sn 5p": 31, "Se 4p": 15, "Sn 5s": 2, "Sb 5s": 1, "the rest": 11}, "states_at_the_fermi_level_per_eV_per_atom_of_its_element": {"Sn 5s": 0.021, "Sn 5p": 0.3, "Sb 5s": 0.015, "Sb 5p": 0.76, "Se 4p": 0.094}}, "ground_state": {"method": "r²SCAN+rVV10", "program": "our DFT code", "energy_above_hull_meV_per_atom": 133, "magnetic_order": "none"}, "notes_on_the_results": {"notes": ["Part of Sn 5p lies far down, among the s bands, which pull its lower mark down to −13.4 eV, and can pull its centre too, which comes out at −4.88 eV, so neither is given as a value.", "Part of Sb 5p lies far down, among the s bands, which pull its lower mark down to −9.9 eV, so that isn't given as a value.", "Within 1.5 eV of the Fermi level the density of states, per eV and atom and averaged over about 0.1 eV, is highest (0.64) at +0.95 eV. Within 1.5 eV of the Fermi level it is lowest (0.057) at −0.80 eV."]}, "run_times": {"this_property": ["Our DFT code, r²SCAN+rVV10 single point with density of states (6 atoms, 9×9×9 k-mesh, 16×16×16 k-mesh for the density of states): 40 s on 16 vCPUs (Intel Xeon)."]}}